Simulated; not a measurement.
{"molecule": "TaF5(OMe2)", "what": "The cross section and rate for the ionisation of (dimethyl ether)pentafluorotantalum by electrons, with its polarisability, in the gas", "formula": "C2H6F5OTa", "ligands": {"OMe2": "dimethyl ether"}, "about": "Each species is calculated as one molecule in vacuum, in its lowest form found. Molecules are chosen to fill series, and some have never been made.", "series": ["The ions of TaF5L (L neutral), in the gas"], "method": {"structure": "The lowest form found of the neutral, a singlet, from starts that the learned potential OrbMol-v2 proposed. It was relaxed in ωB97X-D3(BJ), in PySCF.", "cross_section": "The binary-encounter-Bethe (BEB) model of Kim and Rudd (Phys. Rev. A 50, 3954), a formula with no fitted constant, on the binding and kinetic energies of Hartree–Fock orbitals from PySCF 2.15.1. Those are in def2-TZVP. The level with the largest share (98%) of the orbital that ωB97X-D3(BJ)'s ion lacks is moved to ωB97M-V's vertical ionisation energy, as is any that lies above that, and the others keep Hartree–Fock's energies, which are often too deep. The rates depend strongly on those levels, so they're rougher than the peak. It's the total over all the ions that a collision gives, but leaves out excitation followed by autoionisation. Orbitals of like energies are listed together. Atoms beyond Ne have that basis uncontracted, and SBKJC core potentials, after Huo and Kim (Chem. Phys. Lett. 319, 576). Ionisation from those cores is left out.", "on_G₀W₀'s_levels": "The same sum, on ωB97X-D3(BJ)'s orbitals in that basis, with their binding energies from PySCF's G₀W₀ (density-fitted, by analytic continuation), and with no level moved. Each estimates a band of the photoelectron spectrum, without spin–orbit coupling, though beyond about 20 eV a real band often breaks up into satellites. Levels that DFT puts deeper than 40 eV only keep DFT's energies, and are marked so. A level's make-up is Löwdin's, in the free atoms' orbitals.", "dipole_and_polarisability": "ωB97M-V without its VV10 term, in PySCF, with all electrons in x2c-TZVPPall and diffuse functions. The polarisability is the electronic part alone, from the dipole in small static fields."}, "checks_against_measurements": ["On 1 measured peak cross section of a transition metal's compound, BEB on Hartree–Fock's levels is off by 0.30 Å² (2.0%), but that is too few to judge. BEB on G₀W₀'s levels is off by 9.7%.", "The rates, and the cross sections away from the peak, aren't checked.", "On 23 measured first photoelectron bands of transition metals' compounds (mostly closed shells), G₀W₀ is off by a mean of 0.25 eV (2.6%) and at most 0.7 eV, which passes the limit of 5% that was set beforehand. Their deeper levels aren't checked.", "On 16 measured polarisabilities (of hydrides, halides, three metallocenes and OsO4), ωB97M-V is off by a mean of 0.31 Å³ (3.6%), which passes the limit of 6% that was set beforehand, as do its trends. It had no case like this one, so this counts as unchecked."], "vertical_ionisation_energy_eV": {"ωB97M-V": 11.94, "PBE0-D3(BJ)": 11.73, "r²SCAN-D4": 11.42, "B2GP-PLYP-D3(BJ)": 12.05}, "Hartree–Fock_orbitals_[binding_eV,kinetic_eV,electrons]": [[13.9, 52.4, 2, "moved to the ionisation energy"], [15.6, 44.9, 2], [15.8, 36.5, 2], [16.4, 35.1, 2], [16.6, 88.7, 2], [17.2, 83.9, 10], [17.4, 77.6, 2], [17.7, 81.3, 4], [18.8, 69.0, 4], [19.1, 73.2, 4], [19.5, 51.7, 2], [19.8, 77.4, 4], [20.0, 44.7, 2], [20.6, 49.3, 2], [25.6, 42.4, 2], [28.0, 41.0, 2], [39.7, 69.6, 2], [41.5, 107.6, 4], [42.7, 104.4, 6], [54.1, 47.9, 6], [92.8, 36.3, 2], [308.2, 436.0, 4], [562.1, 794.4, 2], [715.3, 1013.4, 10]], "BEB_cross_section_Å²": {"12 eV": 0.00342, "15 eV": 0.199, "20 eV": 1.55, "30 eV": 6.04, "50 eV": 11.0, "70 eV": 13.0, "100 eV": 14.0, "200 eV": 12.7, "500 eV": 8.28, "1000 eV": 5.25}, "its_peak": {"eV": 110, "Å²": 14.0}, "BEB_rate_coefficient_for_Maxwellian_electrons_m³_per_s": {"kT = 2 eV": {"value": 4e-17, "with_the_methods'_highest_and_lowest_ionisation_energies": [3.9e-17, 5e-17]}, "kT = 3 eV": {"value": 6e-16, "with_the_methods'_highest_and_lowest_ionisation_energies": [5.9e-16, 6.6e-16]}, "kT = 5 eV": {"value": 6.8e-15, "with_the_methods'_highest_and_lowest_ionisation_energies": [6.8e-15, 7.1e-15]}, "kT = 10 eV": {"value": 5.7e-14, "with_the_methods'_highest_and_lowest_ionisation_energies": [5.6e-14, 5.8e-14]}}, "on_G₀W₀'s_levels": {"G₀W₀_levels_[binding_eV,kinetic_eV,electrons,make-up]": [[12.4, 58.0, 2, "61% O 2p, 21% H 1s"], [14.0, 91.7, 2, "100% F 2p"], [14.3, 56.8, 2, "33% O 2p, 24% C 2p"], [14.5, 70.2, 2, "65% F 2p, 20% C 2p"], [14.7, 85.6, 8, "95% F 2p"], [15.1, 72.5, 4, "76% F 2p"], [15.2, 83.0, 2, "95% F 2p"], [15.4, 68.1, 2, "68% F 2p"], [15.7, 34.4, 2, "54% C 2p, 32% H 1s"], [16.5, 71.6, 8, "76% F 2p"], [17.1, 78.0, 4, "80% F 2p"], [18.0, 45.3, 2, "36% C 2p, 33% O 2p"], [18.1, 38.3, 2, "39% C 2p, 33% O 2p"], [18.6, 43.6, 2, "35% O 2p, 29% C 2p"], [23.0, 43.7, 2, "35% C 2s, 33% H 1s"], [25.1, 42.7, 2, "46% C 2s, 27% H 1s"], [34.0, 70.3, 2, "62% O 2s"], [35.6, 109.8, 4, "95% F 2s"], [36.5, 105.4, 6, "85% F 2s"], [48.5, 46.9, 6, "94% Ta 5p", "DFT's"], [82.7, 36.6, 2, "98% Ta 5s", "DFT's"], [282.0, 435.6, 4, "99% C 1s", "DFT's"], [525.5, 793.8, 2, "100% O 1s", "DFT's"], [673.6, 1012.9, 10, "100% F 1s", "DFT's"]], "BEB_cross_section_Å²": {"15 eV": 0.248, "20 eV": 2.96, "30 eV": 8.28, "50 eV": 13.8, "70 eV": 16.0, "100 eV": 16.8, "200 eV": 15.0, "500 eV": 9.63, "1000 eV": 6.07}, "its_peak": {"eV": 103, "Å²": 16.8}, "BEB_rate_coefficient_for_Maxwellian_electrons_m³_per_s": {"kT = 2 eV": 6.6e-17, "kT = 3 eV": 1e-15, "kT = 5 eV": 1.1e-14, "kT = 10 eV": 7.8e-14}, "agreement": "Its first level, at 12.40 eV, is 4% above ωB97M-V's vertical ionisation energy. Its peak is 20% above that on Hartree–Fock's levels, and its rate at kT = 3 eV is 67% above theirs."}, "in_ωB97M-V": {"dipole_moment_D": 5.35, "mean_polarisability_Å³": 10.6}, "atoms_in_ωB97X-D3(BJ)_Å": "Ta 0.000 0.000 0.000; F 0.655 -1.597 -0.764; F -0.893 1.638 0.309; F 1.283 0.947 -1.017; F -1.555 -0.899 0.580; F 0.942 -0.072 1.593; C -2.440 0.686 -1.965; O -1.144 0.068 -1.911; C -0.463 0.039 -3.176; H -3.039 0.185 -2.740; H -2.332 1.758 -2.189; H -2.908 0.552 -0.983; H 0.453 -0.546 -3.041; H -0.214 1.065 -3.489; H -1.115 -0.446 -3.917", "run_times": ["ωB97X-D3(BJ) relaxations of a neutral species, with its vibrations, and its single points in four functionals and with spin–orbit coupling, and its ions at that structure, its Hartree–Fock orbitals and its dipole in small fields, in PySCF (15 atoms): 854 s on 8 vCPUs (AMD EPYC).", "ωB97X-D3(BJ) single points of a neutral and its cation, with the neutral's Hartree–Fock orbitals and G0W0 levels, in PySCF (15 atoms): 206 s on 8 vCPUs (Intel Xeon)."]}